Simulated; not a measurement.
{"formula": "Sr3ScHf2O9", "space_group": "P-3m1", "property": "electric field gradients and quadrupole couplings", "method": {"name": "r²SCAN", "program": "dft", "known_error": "In our tests on 74 crystals, none a known magnet or with a U, 83 quadrupole couplings lay typically 10% from the measured ones, but small ones can be far off, and in four salts with nearly degenerate d orbitals Fe's Mössbauer splittings were mostly 1.6 to 3 times too large."}, "notes": ["The gradients are for atoms at rest. Vzz is the tensor's principal value of largest size. A coupling is the size of eQVzz/h, for the isotope's tabulated quadrupole moment Q (Stone, IAEA, INDC(NDS)-0833, 2021). A site's number counts its element's sites in the structure's order.", "Spin–orbit coupling is left out, which can move the gradients at and beside Hf. In our tests it moved some heavy elements' by next to nothing, and Bi's in Bi₂Se₃ by over half.", "The gradients are those of the magnetic state, whose order, uneven filling of the orbitals or slight distortion can give a site a gradient or an asymmetry that the structure's symmetry forbids. Where it makes a site's atoms differ, the largest is given. An NQR line leaves out the hyperfine field of that order, which would split it.", "The remaining notes are on the crystal's structure and ground state.", "r²SCAN can give a metal moments that are too large, or that the real one lacks, and can choose the wrong order."], "caution": "Some of these results are doubtful; see the notes after them.", "values": {"sites": {"Sr1": {"Vzz_1e21_V_per_m2": -0.46, "asymmetry": 0.0, "isotope": "87Sr", "quadrupole_coupling_size_MHz": 3.38, "highest_NQR_line_MHz": 0.563}, "Sr2": {"Vzz_1e21_V_per_m2": 0.26, "asymmetry": 0.0, "isotope": "87Sr", "quadrupole_coupling_size_MHz": 1.89, "highest_NQR_line_MHz": 0.315}, "Sc": {"Vzz_1e21_V_per_m2": 0.01}, "Hf": {"Vzz_1e21_V_per_m2": -0.42, "asymmetry": 0.0, "isotope": "177Hf", "quadrupole_coupling_size_MHz": 34.1, "highest_NQR_line_MHz": 7.31}, "O1": {"Vzz_1e21_V_per_m2": -2.65, "asymmetry": 0.06, "isotope": "17O", "quadrupole_coupling_size_MHz": 1.64, "highest_NQR_line_MHz": 0.492}, "O2": {"Vzz_1e21_V_per_m2": -3.88, "asymmetry": 0.05, "isotope": "17O", "quadrupole_coupling_size_MHz": 2.4, "highest_NQR_line_MHz": 0.721}}}, "structure": {"cell": {"a": 5.819, "c": 7.136}, "sites": [["Sr", "1a", 0, 0, 0], ["Sr", "2d", "1/3", "2/3", 0.3409], ["Sc", "1b", 0, 0, 0.5], ["Hf", "2d", "1/3", "2/3", 0.8317], ["O", "3e", 0.5, 0, 0], ["O", "6i", 0.1674, 0.8326, 0.6671]], "relaxed_in": "r²SCAN", "starting_structure": "a calculated one from the Alexandria database"}, "ground_state": {"method": "r²SCAN", "program": "dft", "energy_above_hull_meV_per_atom": 84, "magnetic_order": "ferromagnetic", "kind_of_order_is_decided_in_this_method": false}, "notes_on_the_results": {"notes": ["At Sr1, Sr2, Hf, O1 and O2, a coarser mesh of k-points may change the gradient by up to a quarter, or by 0.04 × 10²¹ V/m² where it is small.", "At Sc the asymmetry comes out as 0.00, with Vzz along c, and 45Sc's coupling and highest NQR line as 0.039 and 0.008 MHz. Only Vzz is given as a value, and it shows only that the gradient is near zero, since in a metal so small a one may be mostly the k-mesh's noise.", "The remaining notes are on the crystal's structure and ground state.", "The magnetic order is undecided, since the lowest states are too close to rank with confidence.", "The ground state's Fermi level lies about 0.3 eV below a gap of about 4.4 eV, with 1 hole between them for every 15 atoms. The crystal's carriers and moments are those of holes in its anions' p bands. A functional without exact exchange spreads such holes too far, and so can a hybrid on the same symmetric structure. A real crystal would probably trap them, on single anions or in bonds between two, and not be a magnetic metal."]}, "run_times": {"this_property": ["r²SCAN single point with electric field gradients, 2 runs (15 atoms, spin-polarised): 31 s (525 k-points) and 46 s (972 k-points) on 16 vCPUs (AMD EPYC)."]}}